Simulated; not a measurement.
{"formula": "LaYRu2Zn", "space_group": "Imm2", "property": "Bader charges", "method": {"name": "r²SCAN, with Bader's analysis of the density", "program": "our DFT code", "known_error": "In our tests on over 100 crystals, our DFT code's and VASP's mean charges of an element differed by 0.01 e in the median, and by about 0.3 e at most, in perchlorates, where our DFT code's match a calculation with all the electrons."}, "notes": ["A Bader charge is not an oxidation state: in a salt it's usually smaller, and in an alloy it also counts how the atoms share the space.", "Our own script averages the atoms' charges, and gives any maximum of the density on a bond between two like atoms of a non-metal or metalloid to those atoms.", "Electrons between the atoms, as in an electride, count as an atom's unless the density has a maximum there."], "structure": {"cell": {"a": 4.326, "b": 5.707, "c": 8.359}, "sites": [["La", "2a", 0, 0, 0], ["Y", "2a", 0, 0, 0.4199], ["Ru", "4d", 0, 0.2704, 0.72], ["Zn", "2b", 0, 0.5, 0.2065]], "relaxed_in": "r²SCAN", "starting_structure": "a calculated one from the Open Quantum Materials Database"}, "values": {"mean_charges_e": {"La": 1.2, "Y": 1.57, "Ru": -1.27, "Zn": -0.22}, "mean_basin_volumes_Å3": {"La": 21.6, "Y": 16.0, "Ru": 24.0, "Zn": 17.6}}, "ground_state": {"method": "r²SCAN", "program": "our DFT code", "energy_above_hull_meV_per_atom": 66, "magnetic_order": "none"}, "run_times": {"this_property": ["Our DFT code, r²SCAN single point with Bader charges (5 atoms, 864 k-points): 34 s on 4 vCPUs (AMD EPYC)."]}}